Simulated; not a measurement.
{"series": "Ions by the loss of C4H6 from Ru(C4H6)(CO)ₙ, in the gas", "what_changes": "the number of CO ligands, n", "about": "These values are gathered from the members' own records, and the series may have further members that aren't given here. A pair of members is compared in the methods that have both. The methods disagree on it if two put it in opposite orders, each by more than any stated margin, and it's otherwise too close to tell if one is within that margin. Signs are counted likewise. A percentage is null where the mean size is within the margin. Agreement between methods doesn't show that they're right.", "quantities": [{"quantity": "the threshold at 0 K of dissociative ionisation, in eV", "methods_and_checks": ["A threshold is the least energy that an electron has to bring for the parts at rest, with no barrier or resonance calculated, and a negative one means that the step gives out energy. Single points in PySCF, in a triple-zeta basis with diffuse functions (quadruple zeta for CCSD(T)), on ωB97X-D3(BJ) structures, with a shared spin–orbit shift and, unless the value is vertical, zero-point energy. A member may never have been made. Each ion has the lowest form that any start reached. Other isomers weren't searched for, and may lie lower. The check that follows covers only the members that are marked as within it. On 16 measured thresholds of dissociative ionisation (of halomethanes, three hydrides and three carbonyls), ωB97M-V is off by a mean of 0.25 eV (2.1%), which passes the limit of 3% that was set beforehand, as do its trends."], "members": [{"member": "e⁻ + Ru(C4H6) → Ru⁺ + 1,3-C4H6 + 2 e⁻", "note": "ωB97M-V is 0.49 eV from CCSD(T) for this value, so the main value is unsure. CCSD(T) is unsure, since its triples move it by 0.91 eV for this value. Its own record has more doubts.", "ωB97M-V": 9.19, "PBE0-D3(BJ)": 9.57, "r²SCAN-D4": 9.96, "B2GP-PLYP-D3(BJ)": 9.7, "CCSD(T)": 9.68}, {"member": "e⁻ + Ru(C4H6)(CO) → Ru(CO)⁺ + 1,3-C4H6 + 2 e⁻", "note": "ωB97M-V is 0.43 eV from CCSD(T) for this value, so the main value is unsure. CCSD(T) is unsure, since its triples move it by 0.93 eV for this value.", "ωB97M-V": 9.87, "PBE0-D3(BJ)": 10.17, "r²SCAN-D4": 10.48, "B2GP-PLYP-D3(BJ)": 10.52, "CCSD(T)": 10.3}, {"member": "e⁻ + Ru(C4H6)(CO)2 → Ru(CO)2⁺ + 1,3-C4H6 + 2 e⁻", "ωB97M-V": 9.9, "PBE0-D3(BJ)": 10.17, "r²SCAN-D4": 10.38, "B2GP-PLYP-D3(BJ)": 10.61}, {"member": "e⁻ + Ru(C4H6)(CO)3 → Ru(CO)3⁺ + 1,3-C4H6 + 2 e⁻", "ωB97M-V": 9.93, "PBE0-D3(BJ)": 10.22, "r²SCAN-D4": 10.44, "B2GP-PLYP-D3(BJ)": 10.69}], "agreement": {"margin": 0.05, "all methods": {"on_each_member's_sign": {"agree": 4, "disagree": 0}, "on_each_pair's_order": {"agree": 3, "disagree": 1, "too_close_to_tell": 2}}, "PBE0-D3(BJ) against ωB97M-V": {"on_each_member's_sign": {"agree": 4, "disagree": 0}, "on_each_pair's_order": {"agree": 3, "disagree": 0, "too_close_to_tell": 3}, "mean_difference": 0.31, "mean_absolute_difference_as_percent_of_the_mean_size": 3.2, "mean_absolute_difference_in_changes_between_members_as_percent_of_their_mean_size": 15.1}, "r²SCAN-D4 against ωB97M-V": {"on_each_member's_sign": {"agree": 4, "disagree": 0}, "on_each_pair's_order": {"agree": 3, "disagree": 0, "too_close_to_tell": 3}, "mean_difference": 0.593, "mean_absolute_difference_as_percent_of_the_mean_size": 6.1, "mean_absolute_difference_in_changes_between_members_as_percent_of_their_mean_size": 43.1}, "B2GP-PLYP-D3(BJ) against ωB97M-V": {"on_each_member's_sign": {"agree": 4, "disagree": 0}, "on_each_pair's_order": {"agree": 4, "disagree": 0, "too_close_to_tell": 2}, "mean_difference": 0.657, "mean_absolute_difference_as_percent_of_the_mean_size": 6.8, "mean_absolute_difference_in_changes_between_members_as_percent_of_their_mean_size": 36.0}, "CCSD(T) against ωB97M-V": {"on_each_member's_sign": {"agree": 2, "disagree": 0}, "on_each_pair's_order": {"agree": 1, "disagree": 0}, "mean_difference": 0.46, "mean_absolute_difference_as_percent_of_the_mean_size": 4.8, "mean_absolute_difference_in_changes_between_members_as_percent_of_their_mean_size": 8.8}}}, {"quantity": "the threshold at 0 K of dissociative attachment, with the electron on what remains, in eV", "methods_and_checks": ["A threshold is the least energy that an electron has to bring for the parts at rest, with no barrier or resonance calculated, and a negative one means that the step gives out energy. Single points in PySCF, in a triple-zeta basis with diffuse functions (quadruple zeta for CCSD(T)), on ωB97X-D3(BJ) structures, with a shared spin–orbit shift and, unless the value is vertical, zero-point energy. A member may never have been made. Each ion has the lowest form that any start reached. Other isomers weren't searched for, and may lie lower. Thresholds of attachment aren't checked against measurements."], "members": [{"member": "e⁻ + Ru(C4H6) → Ru⁻ + 1,3-C4H6", "note": "One determinant may give only part of the spin–orbit lowering of the free Ru⁻, so thresholds that produce it may be too high.", "ωB97M-V": 1.36, "PBE0-D3(BJ)": 1.49, "r²SCAN-D4": 1.6, "B2GP-PLYP-D3(BJ)": 1.69, "CCSD(T)": 1.44}, {"member": "e⁻ + Ru(C4H6)(CO) → Ru(CO)⁻ + 1,3-C4H6", "note": "In the reference determinant of CCSD(T), Ru(CO)⁻ is a mixture of spins (⟨S²⟩ is 1.14, against 0.75 for a pure doublet), which makes CCSD(T) and B2GP-PLYP-D3(BJ) less sure.", "ωB97M-V": 1.55, "PBE0-D3(BJ)": 1.55, "r²SCAN-D4": 1.48, "B2GP-PLYP-D3(BJ)": 1.76, "CCSD(T)": 1.44}, {"member": "e⁻ + Ru(C4H6)(CO)2 → Ru(CO)2⁻ + 1,3-C4H6", "ωB97M-V": 1.51, "PBE0-D3(BJ)": 1.35, "r²SCAN-D4": 1.28, "B2GP-PLYP-D3(BJ)": 1.41}, {"member": "e⁻ + Ru(C4H6)(CO)3 → Ru(CO)3⁻ + 1,3-C4H6", "ωB97M-V": 1.19, "PBE0-D3(BJ)": 0.94, "r²SCAN-D4": 0.75, "B2GP-PLYP-D3(BJ)": 0.91}], "agreement": {"margin": 0.05, "all methods": {"on_each_member's_sign": {"agree": 4, "disagree": 0}, "on_each_pair's_order": {"agree": 3, "disagree": 2, "too_close_to_tell": 1}}, "PBE0-D3(BJ) against ωB97M-V": {"on_each_member's_sign": {"agree": 4, "disagree": 0}, "on_each_pair's_order": {"agree": 4, "disagree": 1, "too_close_to_tell": 1}, "mean_difference": -0.07, "mean_absolute_difference_as_percent_of_the_mean_size": 9.6, "mean_absolute_difference_in_changes_between_members_as_percent_of_their_mean_size": 105.7}, "r²SCAN-D4 against ωB97M-V": {"on_each_member's_sign": {"agree": 4, "disagree": 0}, "on_each_pair's_order": {"agree": 3, "disagree": 2, "too_close_to_tell": 1}, "mean_difference": -0.125, "mean_absolute_difference_as_percent_of_the_mean_size": 17.5, "mean_absolute_difference_in_changes_between_members_as_percent_of_their_mean_size": 178.9}, "B2GP-PLYP-D3(BJ) against ωB97M-V": {"on_each_member's_sign": {"agree": 4, "disagree": 0}, "on_each_pair's_order": {"agree": 4, "disagree": 1, "too_close_to_tell": 1}, "mean_difference": 0.04, "mean_absolute_difference_as_percent_of_the_mean_size": 16.4, "mean_absolute_difference_in_changes_between_members_as_percent_of_their_mean_size": 174.0}, "CCSD(T) against ωB97M-V": {"on_each_member's_sign": {"agree": 2, "disagree": 0}, "on_each_pair's_order": {"agree": 0, "disagree": 0, "too_close_to_tell": 1}, "mean_difference": -0.015, "mean_absolute_difference_as_percent_of_the_mean_size": 6.5, "mean_absolute_difference_in_changes_between_members_as_percent_of_their_mean_size": 100.0}}}]}